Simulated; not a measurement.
{"formula": "TiPd5Sb", "space_group": "P4/mmm", "property": "Bader charges", "method": {"name": "r²SCAN, with Bader's analysis of the density", "program": "our DFT code", "known_error": "In our tests on over 100 crystals, our DFT code's and VASP's mean charges of an element differed by 0.01 e in the median, and by about 0.3 e at most, in perchlorates, where our DFT code's match a calculation with all the electrons."}, "notes": ["Sites are numbered by element in the order of the structure's list, and are given only where an element's atoms differ by 0.05 e or more.", "A Bader charge is not an oxidation state: in a salt it's usually smaller, and in an alloy it also counts how the atoms share the space.", "Our own script averages the atoms' charges, and gives any maximum of the density on a bond between two like atoms of a non-metal or metalloid to those atoms.", "Electrons between the atoms, as in an electride, count as an atom's unless the density has a maximum there.", "The values leave out spin–orbit coupling."], "structure": {"cell": {"a": 3.953, "c": 7.493}, "sites": [["Ti", "1a", 0, 0, 0], ["Pd", "1c", 0.5, 0.5, 0], ["Pd", "4i", 0, 0.5, 0.2538], ["Sb", "1d", 0.5, 0.5, 0.5]], "relaxed_in": "r²SCAN", "starting_structure": "a calculated one from the Alexandria database"}, "values": {"mean_charges_e": {"Ti": 1.6, "Pd": -0.41, "Sb": 0.46}, "charges_of_unlike_sites_e": {"Pd1": -0.47, "Pd2": -0.4}, "mean_basin_volumes_Å3": {"Ti": 9.7, "Pd": 17.4, "Sb": 20.3}}, "ground_state": {"method": "r²SCAN", "program": "our DFT code", "energy_above_hull_meV_per_atom": 31, "magnetic_order": "none"}, "run_times": {"this_property": ["Our DFT code, r²SCAN single point with Bader charges (7 atoms, 810 k-points): 19 s on 4 vCPUs (AMD EPYC)."]}}